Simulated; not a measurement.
{"material": "amorphous Sc₀.₈Si₀.₂O₁.₆ on monolayer WS₂", "family": "amorphous insulators on monolayer channels", "design": {"channel": "WS2", "host": "Sc", "guest": "Si", "share": 0.2, "nitrogen": 0}, "what": "one cell of amorphous Sc₀.₈Si₀.₂O₁.₆", "formula": "Sc32O64Si8", "method": "Quenched from the melt with the learned potential PET-MAD, which also gave the vibrations, and relaxed with its cell in r²SCAN (our DFT code). The gap with vibrations is from one snapshot, so its difference from the gap at rest is noisy. A gap is at Γ. It passes over one filled level for every 20 anions, and up to as many empty ones that are spread over fewer than ten atoms. Our DFT code is version 0.2.0, and VASP is version 6.6.1, in our patched build r10. PET-MAD gives forces in two ways, as the gradient of its energy and by a quicker direct prediction, which needn't agree with it. This cell was quenched with the gradient, and the glasses in the method's own check against measurements with the direct forces. The optical permittivity is from r²SCAN in VASP.", "check_against_measurements": {"summary": "This method failed its check, against 20 barriers for holes by photoemission on MoS₂ and WS₂ of one or more layers. A change of insulator was 1.31 eV off (root mean square), where 0.5 was allowed and predicting no change gives 1.28. The values were 1.0 eV off, and the worst, one each of TiO₂ and ZnO, 2.5 eV. Three changes of channel on silica were 0.95 eV off, against 0.57. Six conduction edges by internal photoemission were from 0.4 eV too low to 1.4 eV too high. These figures are from before hydrogen was tethered to the anions in the melt. The channel's gap, which the barrier for electrons subtracts, is unchecked, as are the density, the permittivity and the bonds.", "properties": {}}, "caveats": ["By our own rule, a cell is partly crystallised if its cations' strongest Bragg peak is over half a perfect crystal's. Glassy ones have 0.15 to 0.4 of it, and some lie between.", "The hybrid's gaps of these glasses can miss those of real films by about 2 eV either way. Silica's is 9.9 eV against a measured 8.9 (Afanas'ev and Stesmans, 2000)."], "quench_ps": 13.8, "partly_crystallised": false, "density_g_cm3": 3.389, "optical_permittivity_zz": 3.687, "gap_ev": {"r2scan": 4.446, "hse06": 5.676, "dielectric_dependent_pbe0": 6.659, "dielectric_dependent_pbe0_with_vibrations": 6.483}, "cations": {"Sc": {"anions_around": 5.906, "median_bond_angstrom": 2.106}, "Si": {"anions_around": 4.0, "median_bond_angstrom": 1.629}}, "largest_force_left_ev_angstrom": 0.052, "structure_from_learned_potential": {"lattice_angstrom": [[10.95, 0.0, 0.0], [0.0, 10.95, 0.0], [0.0, 0.0, 10.95]], "sites_fractional": [["O", 0.9193, 0.4899, 0.4352], ["O", 0.744, 0.3724, 0.9511], ["Sc", 0.6547, 0.6752, 0.4378], ["O", 0.1733, 0.5234, 0.8569], ["Sc", 0.2612, 0.3338, 0.3169], ["Si", 0.0261, 0.2913, 0.2114], ["O", 0.9858, 0.3913, 0.9366], ["O", 0.5428, 0.7539, 0.0307], ["Si", 0.5444, 0.4718, 0.2634], ["O", 0.438, 0.1967, 0.0468], ["O", 0.4004, 0.5171, 0.9333], ["Si", 0.9887, 0.7473, 0.7633], ["Sc", 0.2356, 0.1699, 0.631], ["O", 0.6589, 0.5671, 0.846], ["O", 0.3708, 0.9744, 0.9751], ["Sc", 0.225, 0.935, 0.3663], ["Sc", 0.5031, 0.8808, 0.8891], ["O", 0.3428, 0.169, 0.3025], ["Sc", 0.7613, 0.3901, 0.486], ["O", 0.6289, 0.0007, 0.5987], ["Sc", 0.2852, 0.6563, 0.8224], ["Si", 0.3973, 0.4109, 0.826], ["Sc", 0.198, 0.9226, 0.8999], ["Sc", 0.0364, 0.3424, 0.5037], ["O", 0.7336, 0.1332, 0.0387], ["Sc", 0.3854, 0.7825, 0.5714], ["O", 0.0371, 0.9534, 0.0088], ["O", 0.9466, 0.6095, 0.8003], ["Si", 0.5649, 0.1128, 0.6748], ["O", 0.8747, 0.9759, 0.3865], ["O", 0.8174, 0.8761, 0.1235], ["Si", 0.1886, 0.6338, 0.2696], ["O", 0.5229, 0.3327, 0.8521], ["Sc", 0.6037, 0.2564, 0.0223], ["O", 0.8967, 0.847, 0.821], ["O", 0.5797, 0.0525, 0.355], ["Sc", 0.9273, 0.8434, 0.2751], ["Sc", 0.6893, 0.3841, 0.7666], ["O", 0.5036, 0.064, 0.8], ["O", 0.2671, 0.758, 0.2906], ["O", 0.9039, 0.128, 0.8702], ["Sc", 0.4883, 0.2113, 0.4149], ["Sc", 0.8485, 0.5385, 0.9475], ["O", 0.4798, 0.6432, 0.513], ["Sc", 0.0415, 0.4334, 0.7629], ["O", 0.6811, 0.2068, 0.6962], ["O", 0.738, 0.5997, 0.0944], ["Sc", 0.6844, 0.7628, 0.1603], ["O", 0.2955, 0.7648, 0.9637], ["O", 0.1058, 0.4964, 0.5956], ["O", 0.9698, 0.5842, 0.0776], ["O", 0.2965, 0.3044, 0.8011], ["Sc", 0.1187, 0.4945, 0.0277], ["Sc", 0.2994, 0.5082, 0.5415], ["O", 0.4947, 0.6002, 0.2029], ["O", 0.8631, 0.0202, 0.625], ["O", 0.5791, 0.3981, 0.1387], ["O", 0.1625, 0.0038, 0.2092], ["O", 0.0413, 0.6499, 0.2914], ["Sc", 0.7528, 0.0925, 0.4657], ["O", 0.0787, 0.262, 0.3446], ["O", 0.6609, 0.2538, 0.4236], ["O", 0.3988, 0.504, 0.7061], ["Sc", 0.3475, 0.0773, 0.1402], ["Sc", 0.5714, 0.5537, 0.0135], ["O", 0.3995, 0.9175, 0.4479], ["O", 0.6907, 0.737, 0.6056], ["O", 0.2033, 0.124, 0.0146], ["O", 0.2198, 0.5268, 0.3693], ["O", 0.2376, 0.6858, 0.5732], ["Sc", 0.0501, 0.6419, 0.4934], ["O", 0.8051, 0.712, 0.3137], ["Sc", 0.573, 0.618, 0.6904], ["Sc", 0.3753, 0.7391, 0.1283], ["O", 0.2409, 0.0476, 0.7709], ["Sc", 0.7528, 0.8849, 0.6961], ["O", 0.6529, 0.4748, 0.6078], ["Sc", 0.8777, 0.5495, 0.2392], ["O", 0.6811, 0.9125, 0.8623], ["O", 0.8778, 0.2376, 0.5072], ["O", 0.254, 0.3236, 0.5037], ["Sc", 0.8738, 0.2505, 0.9988], ["O", 0.4216, 0.9224, 0.2144], ["O", 0.9952, 0.1635, 0.1336], ["Sc", 0.8305, 0.9742, 0.9601], ["O", 0.4444, 0.7641, 0.7476], ["O", 0.446, 0.3948, 0.3456], ["O", 0.0722, 0.8391, 0.4039], ["O", 0.131, 0.7794, 0.7962], ["Si", 0.5032, 0.9288, 0.3395], ["O", 0.4512, 0.1716, 0.5937], ["O", 0.2355, 0.5968, 0.1356], ["Sc", 0.8912, 0.1912, 0.6987], ["O", 0.1483, 0.3568, 0.1553], ["O", 0.5933, 0.8119, 0.3295], ["Sc", 0.0024, 0.9494, 0.5289], ["O", 0.1636, 0.0384, 0.5139], ["O", 0.9726, 0.767, 0.6129], ["O", 0.0704, 0.2537, 0.6687], ["Si", 0.095, 0.0605, 0.0902], ["O", 0.6684, 0.5047, 0.3452], ["O", 0.9004, 0.3633, 0.1919], ["Sc", 0.3581, 0.1462, 0.8845], ["O", 0.8647, 0.3781, 0.7115]]}, "structure_after_r2scan": {"lattice_angstrom": [[10.975, -0.176, -0.151], [-0.176, 10.789, 0.018], [-0.151, 0.018, 11.126]], "sites_fractional": [["O", 0.9095, 0.49, 0.4363], ["O", 0.7509, 0.373, 0.9444], ["Sc", 0.6522, 0.6694, 0.4401], ["O", 0.1783, 0.5302, 0.8524], ["Sc", 0.2587, 0.3285, 0.3215], ["Si", 0.026, 0.2925, 0.2074], ["O", 0.9917, 0.3939, 0.9303], ["O", 0.5477, 0.7525, 0.0353], ["Si", 0.545, 0.4635, 0.2566], ["O", 0.4436, 0.2098, 0.0449], ["O", 0.4073, 0.5106, 0.9376], ["Si", 0.9854, 0.752, 0.7652], ["Sc", 0.2315, 0.178, 0.6373], ["O", 0.6604, 0.5682, 0.8469], ["O", 0.383, 0.9879, 0.9714], ["Sc", 0.2154, 0.9418, 0.3712], ["Sc", 0.5038, 0.8783, 0.8943], ["O", 0.3216, 0.1443, 0.305], ["Sc", 0.754, 0.3887, 0.4912], ["O", 0.6207, 0.9981, 0.5919], ["Sc", 0.2799, 0.6721, 0.8045], ["Si", 0.3994, 0.4127, 0.8264], ["Sc", 0.2014, 0.9342, 0.9105], ["Sc", 0.0304, 0.3438, 0.4999], ["O", 0.7368, 0.1341, 0.0344], ["Sc", 0.4017, 0.794, 0.5742], ["O", 0.0274, 0.9524, 0.0005], ["O", 0.9484, 0.6099, 0.8012], ["Si", 0.5633, 0.1111, 0.6681], ["O", 0.8746, 0.979, 0.3938], ["O", 0.8176, 0.884, 0.1287], ["Si", 0.1962, 0.6319, 0.274], ["O", 0.5214, 0.3255, 0.8459], ["Sc", 0.6143, 0.2619, 0.0197], ["O", 0.8896, 0.8446, 0.8205], ["O", 0.5771, 0.0518, 0.3416], ["Sc", 0.9325, 0.8611, 0.2792], ["Sc", 0.6898, 0.3848, 0.7638], ["O", 0.5075, 0.0585, 0.7918], ["O", 0.2642, 0.7662, 0.2901], ["O", 0.9001, 0.1275, 0.8648], ["Sc", 0.4805, 0.197, 0.4134], ["Sc", 0.8528, 0.5433, 0.9468], ["O", 0.4768, 0.6447, 0.515], ["Sc", 0.0417, 0.4398, 0.7587], ["O", 0.6815, 0.2065, 0.6922], ["O", 0.7474, 0.6054, 0.093], ["Sc", 0.6899, 0.7634, 0.1685], ["O", 0.3082, 0.7722, 0.9558], ["O", 0.1023, 0.5058, 0.5866], ["O", 0.9791, 0.5865, 0.0735], ["O", 0.2948, 0.3051, 0.7998], ["Sc", 0.1262, 0.4971, 0.0229], ["Sc", 0.2971, 0.5191, 0.5465], ["O", 0.4952, 0.5942, 0.2008], ["O", 0.8586, 0.0195, 0.6238], ["O", 0.5953, 0.402, 0.135], ["O", 0.0934, 0.9714, 0.2306], ["O", 0.0503, 0.6306, 0.2974], ["Sc", 0.7494, 0.09, 0.4653], ["O", 0.0717, 0.265, 0.3428], ["O", 0.6503, 0.2483, 0.4348], ["O", 0.4024, 0.5059, 0.7087], ["Sc", 0.3696, 0.0799, 0.1368], ["Sc", 0.575, 0.5607, 0.0126], ["O", 0.3984, 0.9192, 0.4363], ["O", 0.69, 0.7386, 0.6039], ["O", 0.2072, 0.0914, 0.052], ["O", 0.2461, 0.5258, 0.3668], ["O", 0.2562, 0.695, 0.605], ["Sc", 0.0214, 0.6422, 0.4881], ["O", 0.8121, 0.7107, 0.3151], ["Sc", 0.5734, 0.6187, 0.6923], ["Sc", 0.3768, 0.7344, 0.1249], ["O", 0.2401, 0.0576, 0.7817], ["Sc", 0.7471, 0.8869, 0.6987], ["O", 0.6512, 0.4778, 0.6086], ["Sc", 0.8837, 0.553, 0.2293], ["O", 0.6802, 0.9106, 0.8628], ["O", 0.8724, 0.2381, 0.5061], ["O", 0.2524, 0.326, 0.5056], ["Sc", 0.8802, 0.2506, 0.9912], ["O", 0.4296, 0.9132, 0.2017], ["O", 0.9953, 0.1639, 0.1278], ["Sc", 0.83, 0.9713, 0.9595], ["O", 0.4573, 0.7672, 0.7486], ["O", 0.4471, 0.3696, 0.3219], ["O", 0.0659, 0.8286, 0.4184], ["O", 0.1261, 0.7916, 0.8015], ["Si", 0.5014, 0.922, 0.3318], ["O", 0.4466, 0.1688, 0.5924], ["O", 0.2365, 0.6002, 0.1385], ["Sc", 0.8882, 0.1922, 0.6972], ["O", 0.1502, 0.3583, 0.1564], ["O", 0.5941, 0.8084, 0.3335], ["Sc", 0.9993, 0.9463, 0.5359], ["O", 0.1616, 0.0385, 0.5209], ["O", 0.9667, 0.7669, 0.6178], ["O", 0.0667, 0.2593, 0.6656], ["Si", 0.08, 0.0433, 0.1043], ["O", 0.6591, 0.4992, 0.3514], ["O", 0.9031, 0.3653, 0.1845], ["Sc", 0.3802, 0.1519, 0.8763], ["O", 0.8628, 0.3811, 0.7069]]}, "run_times": ["r²SCAN and HSE06 on the channel in our DFT code, 2 runs (3 to 12 atoms): 22 to 28 s each on 16 vCPUs (AMD EPYC, Intel Xeon).", "melt and quench of the film with PET-MAD, 16 runs (129 atoms): 1,829 to 2,538 s each on 4 vCPUs (AMD EPYC).", "relaxation of the sheet on the film with PET-MAD and D3, 16 runs (165 atoms): 393 to 1,036 s each on 4 vCPUs (AMD EPYC).", "r²SCAN+rVV10 relaxation of the stack in our DFT code, 16 runs (165 atoms): 64 to 180 s each on 16 vCPUs (AMD EPYC, Intel Xeon).", "melt, quench and vibrations of the glass with PET-MAD, on its energy's gradient, 6 runs (104 atoms): 3,682 to 3,884 s each on 4 vCPUs (AMD EPYC).", "r²SCAN relaxation of the glass in our DFT code, 6 runs (104 atoms): 75 to 709 s each on 16 vCPUs (AMD EPYC, Intel Xeon).", "levels of the glass in our DFT code, once with HSE06 and twice with dielectric-dependent PBE0, 6 runs (104 atoms): 273 to 577 s each on 16 vCPUs (AMD EPYC, Intel Xeon)."]}